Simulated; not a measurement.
{"formula": "InVO4", "space_group": "Cmcm", "property": "the elastic constants, and the bulk, shear and Young's moduli, in HSE06+D3", "method": {"name": "small strains in HSE06, starting from the crystal as relaxed in HSE06+D3", "program": "dft", "run_in": "HSE06+D3", "as_run": ["The DFT code strained the relaxed crystal in HSE06+D3. Its stresses are corrected for a coarse k-mesh by runs of r²SCAN+rVV10."], "by_quantity": ["bulk modulus: HSE06+D3, Hill's mean"], "in_general": "The crystal is relaxed in HSE06, with D3 dispersion if its ground state is in HSE06+D3 or has layers, chains or molecules, and strained slightly along each independent direction, in its magnetic order. Each cell's atoms are relaxed on a coarse k-mesh, and r²SCAN's change of stress on a fine one corrects for that, except in magnetic, correlated or nearly gapless insulators. The moduli are Hill's means at 0 K. The DFT code relaxes the crystal and each strained cell's atoms, and gives the stresses. Our own scripts combine them and fit the constants."}, "notes": ["The DFT code strained the relaxed crystal in HSE06+D3. Its stresses are corrected for a coarse k-mesh by runs of r²SCAN+rVV10."], "values": {"bulk_modulus_in_HSE06+D3_in_GPa": 91, "shear_modulus_in_HSE06+D3_in_GPa": 47, "Young's_modulus_in_HSE06+D3_in_GPa": 121}, "structure": {"cell": {"a": 5.709, "b": 8.416, "c": 6.592}, "sites": [["In", "4a", 0, 0, 0], ["V", "4c", 0, 0.3616, 0.25], ["O", "8f", 0, 0.2503, 0.0455], ["O", "8g", 0.2434, 0.977, 0.25]], "relaxed_in": "HSE06+D3", "starting_structure": "a measured one from the Crystallography Open Database"}, "notes_on_the_results": {"notes": ["Elastic constants in GPa (atoms relaxed under strains of about 1%, x along a and y in the plane of a and b): C₁₁ = 227, C₁₂ = 72.4, C₁₃ = 82.3, C₂₂ = 106, C₂₃ = 44.6, C₃₃ = 160, C₄₄ = 51.7, C₅₅ = 56.0, C₆₆ = 37.9.", "A polycrystal, by Hill's mean: bulk modulus 91.5 GPa, shear modulus 47.2 GPa, Young's modulus 121 GPa, Poisson's ratio 0.28.", "Held at the hybrid's lattice and not its own, and with its atoms relaxed, r²SCAN+rVV10 gives a bulk modulus of 90.9 GPa and a shear modulus of 45.4 GPa."]}, "run_times": {"this_calculation": ["r²SCAN+rVV10 relaxation in a fixed cell for the elastic constants, 7 runs (12 atoms, 128 k-points): from 19 s (6 steps) to 38 s (7 steps) on 16 vCPUs, summing to 3.2 min.", "HSE06+D3 relaxation in a fixed cell for the elastic constants, 6 runs (12 atoms, 3×3×3 k-mesh): from 34 s (3 steps) to 2.2 min (4 steps) on 16 vCPUs, summing to 7.0 min.", "r²SCAN+rVV10 single point for the elastic constants, 12 runs (12 atoms): from 8 s (3×3×3 k-mesh) to 32 s (128 k-points) on 4 vCPUs (Intel Xeon), summing to 3.9 min.", "Together these used 3.0 vCPU-hours."]}}